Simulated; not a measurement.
{"formula": "ZrGeO4", "space_group": "I4_1/a", "property": "the elastic constants, and the bulk, shear and Young's moduli", "method": {"name": "small strains, starting from the crystal as relaxed in r²SCAN+rVV10", "program": "our DFT code", "run_in": "r²SCAN+rVV10", "as_run": ["Our DFT code strained the relaxed crystal, in r²SCAN+rVV10."], "in_general": "The cell is strained slightly along each independent direction, its atoms are relaxed, and the elastic constants are read from the stresses, in the ground state's own method and magnetic order. The moduli are Hill's means for a dense polycrystal at 0 K. They say how a perfect crystal gives at first, and nothing of when it yields or breaks. Our DFT code, VASP or ABINIT gives the forces and stresses, and our own scripts fit the constants to them. Outside our DFT code they also relax the atoms, and they correct VASP's stress for its cutoff."}, "notes": ["Our DFT code strained the relaxed crystal, in r²SCAN+rVV10."], "structure": {"origin_choice": 2, "cell": {"a": 4.864, "c": 10.557}, "sites": [["Zr", "4a", 0, 0.25, 0.125], ["Ge", "4b", 0, 0.25, 0.625], ["O", "16f", 0.1722, 0.0164, 0.293]], "relaxed_in": "r²SCAN+rVV10", "starting_structure": "a measured one from the Crystallography Open Database"}, "values": {"bulk_modulus_in_GPa": 234, "shear_modulus_in_GPa": 100, "Young's_modulus_in_GPa": 262}, "notes_on_the_results": {"notes": ["Elastic constants in GPa (atoms relaxed under strains of about 1%, x along a and y in the plane of a and b): C₁₁ = 427, C₁₂ = 183, C₁₃ = 144, C₃₃ = 334, C₄₄ = 82.3, C₆₆ = 107, C₁₆ = 25.0.", "A polycrystal, by Hill's mean: bulk modulus 234 GPa, shear modulus 99.7 GPa, Young's modulus 262 GPa, Poisson's ratio 0.31."]}, "run_times": {"this_calculation": ["Our DFT code, r²SCAN+rVV10 relaxation in a fixed cell for the elastic constants, 5 runs (12 atoms, 144 k-points): from 5 s (1 step) to 41 s (5 steps) on 4 vCPUs, summing to 99 s."]}}